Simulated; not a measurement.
{"formula": "CaZr2TeO8", "space_group": "Cmmm", "property": "point defect", "of": {"defect": "Zr on Te's site"}, "method": {"name": "HSE06 supercell at one k-point, with the atoms held where r²SCAN left them after a search in PBEsol, and corrected for its size", "program": "VASP 6.6.1, with our DFT code for the band gap and the permittivities, and pydefect 0.10.1 for the correction", "known_error": "This sort of defect wasn't checked systematically, but donors' levels deeper than 0.1 eV were 0.3 eV from measured ones on average, and anion vacancies' 0.5 eV; it binds localised holes less deeply than our study in r²SCAN, by up to 2 eV in the widest gaps."}, "notes": ["Charges from 0 to −2 were calculated, in a supercell of 48 atoms whose images lie 9.5 Å apart. There, at one mean-value k-point, away from Γ, VASP relaxed nine defect structures with PBEsol, and then, with r²SCAN, the best at each charge that the defect held. A relaxation stops, often at its first step in the second functional, once it is predicted to gain under 4 meV more in the first or 8 meV in the second, and that gain is counted. One that runs out of steps may have up to 50 meV left. The size correction (after Kumagai and Oba) uses a static permittivity of 15.9 to 19.2 by axis.", "Where Zr has a partly filled d or f shell, its levels are less sure, since its structures and spins come from semilocal functionals, and a hybrid too can misplace such a shell.", "Only the nearest neighbours are listed, so longer bonds may be left out.", "The remaining notes are on the crystal's structure and ground state.", "The gap in r²SCAN is typically 20 to 30% too narrow, by our tests."], "caution": "Some of these results are doubtful; see the notes after them.", "structure": {"cell": {"a": 6.759, "b": 6.889, "c": 6.605}, "sites": [["Ca", "2a", 0, 0, 0], ["Zr", "4l", 0, 0.5, 0.2442], ["Te", "2d", 0, 0, 0.5], ["O", "4i", 0, 0.3204, 0], ["O", "4j", 0, 0.285, 0.5], ["O", "8o", 0.195, 0, 0.2894]], "relaxed_in": "r²SCAN", "starting_structure": "a calculated one from the Alexandria database"}, "values": {"host_band_gap_eV": 3.94, "stable_charges": [0, -1, -2], "further_charges_may_be_stable": true, "transition_levels": [{"charges": "0/-1", "above_valence_band_eV": null, "below_conduction_band_eV": null}, {"charges": "-1/-2", "above_valence_band_eV": 0.94, "below_conduction_band_eV": 3.0}]}, "ground_state": {"method": "r²SCAN", "program": "our DFT code", "energy_above_hull_meV_per_atom": 63, "magnetic_order": "none"}, "notes_on_the_results": {"notes": ["VASP then ran HSE06 on two of the defect's structures and on the perfect cell, with the atoms held. Those are the states that were stable in r²SCAN or might become so, with any other spin that lay lowest in PBEsol but that neither of the two could hold, and the hybrid hasn't tested any other charge. The valence-band top is the perfect cell's highest level, moved by r²SCAN's step from its k-point to the true top, and the gap of 3.9 eV is HSE06's by our DFT code. These values leave out spin–orbit coupling, which hardly changes the ground state's gap.", "As the Fermi level rises through the gap, the defect's charge goes from 0 to −1, then −2. (0/−1) isn't settled: at a charge of 0, a further hole may well be held like the one before it, but this method can't show by how much. (−1/−2) lies 0.94 eV above the valence-band top and 3.00 eV below the conduction-band bottom. It isn't known whether the defect can turn positive.", "Counting from the valence-band top, the study from r²SCAN's energies, in the same gap, has (0/−1) not settled; (−1/−2) at 1.12 eV. That study's energy at a charge of −1 isn't plain r²SCAN's, whose self-interaction tends to spread a carrier. The trapped hole's energy is taken from its orbital, as calculated in the same structure without that carrier.", "At a charge of −2, it has 6 O at 2.06 to 2.16 Å, where Te had 6 O at 1.92 to 1.96 Å. At a charge of −1, with one unpaired electron and 76% of the atoms' spin on one O, it has 6 O at 2.03 to 2.31 Å, where Te had 6 O at 1.92 to 1.96 Å.", "With self-interaction taken out, the study in r²SCAN traps a hole 1.12 eV from the valence-band top, at a charge of −1. Methods can differ by half an eV or more on such a carrier, even on one structure.", "HSE06 often makes so wide a gap too narrow, by a few tenths of an eV or, in the widest, by over 2 eV, so levels may lie further from one edge or both than is given, and one just inside the true gap may be missed."]}, "run_times": {"this_property": ["Our DFT code, r²SCAN single point (12 atoms, 72 k-points): 8 s on 4 vCPUs (Intel Xeon).", "Our DFT code, HSE06 single point (12 atoms, 64 k-points): 36 s on 16 vCPUs (Intel Xeon).", "Our DFT code, r²SCAN single point with band energies (12 atoms, 108 k-points, bands at 4 k-points): 10 s on 4 vCPUs (Intel Xeon).", "Our DFT code, r²SCAN DFPT Γ-point phonons, permittivity and Born charges with their ground state (12 atoms, 72 k-points, further k-points of its own for the field's response): 27 s on 16 vCPUs (AMD EPYC).", "pydefect, finite-size charge corrections, 17 runs: 2 to 3 s each on 4 vCPUs (AMD EPYC), summing to 43 s.", "Its runs, timed or not, include those on the perfect crystal, and the semilocal search for the defect's structures."]}}